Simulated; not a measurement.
{"formula": "CuCr3O8", "space_group": "C2/m", "property": "lattice thermal conductivity", "of": {"temperature_K": 300}, "method": {"name": "the phonons' Boltzmann equation with three-phonon, four-phonon and isotope scattering but none by spins, and wave-like tunnelling between branches, on forces from r²SCAN+U", "program": "The DFT code, phono3py 4.13 and FourPhonon 1.3, with our own scripts for the force constants", "known_error": "In our test of r²SCAN near 300 K on 44 crystals that are bonded in three dimensions, it lay typically 13% above single crystals' measured values and 50% above polycrystals', and one in ten was off by a factor of 2. None of those was a metal or a magnet, or held hydrogen."}, "notes": ["The crystal is taken as perfectly ordered, and any mixing of its elements on one kind of site, as in a solid solution, would usually lower the conductivity, and greatly if their masses differ widely.", "The conductivity is a mean over directions, for the perfect lattice as it is at 0 K, whether or not that survives to this temperature.", "The force constants were fitted to the forces in 110 randomly displaced supercells, with Born charges found by perturbation theory with PBEsol+U, on the crystal as relaxed in that, with a U of 2.8 eV on Cr.", "The forces are those of the ferromagnetic state that was calculated, at 0 K. Heat that the spins carry is left out, and so is their scattering of phonons. That scattering would lower the lattice's part, above all where the spins are disordered. In our test at 300 K, MnF₂, MnO and MnTe, and NiO and Fe₂O₃ with a U, came out at 0.7 to 1.4 times their measured conductivities, but Cr₂O₃ at 3.4 times.", "The strongest bonds set the cubic forces' share, which says little of a loosely held atom.", "The carriers' medians are weighted by the heat that each mode carries, and that of the free path needn't be the product of the other two. These medians follow whichever modes still carry the heat, so more scattering can raise them.", "The carriers' speed along a direction is only its part that way, and the figures that name no direction are of the mean.", "Branches are counted from the lowest at each wavevector.", "The phonons' mesh has 630 wavevectors, and a listed mode's share of the heat is that of all its equivalent wavevectors together. The modes nearest Γ also stand for the longer waves that the mesh misses, so their shares, and those of the lowest frequencies, depend on the mesh. The four-phonon rates are sampled at random, so the lifetime and share of a mode that is scattered mostly that way can be far off.", "Tunnelling between branches is in the conductivity, and is left out of the shares of the heat and of the medians.", "An element's sites are numbered in the order in which the structure lists them.", "The heat capacity and the diffusivity too are the vibrations' alone.", "Wavevectors q are in the reciprocal axes of the conventional cell.", "The remaining notes are on the crystal's structure and ground state.", "r²SCAN binds monovalent Cu in oxides too weakly against divalent Cu and the metal, by about 0.1 eV for each Cu atom in our test against measurement. So it makes Cu₂O unstable against CuO and Cu, though the real one is stable.", "In our tests on oxides, the gap in r²SCAN with a U missed measured ones by 0.5 eV on average, and was about as often too wide as too narrow.", "r²SCAN+U can choose the wrong magnetic order, or give one to a crystal that really has none."], "values": {"conductivity_W_per_m_K": 3.7, "conductivity_by_axis_W_per_m_K": {"a": 3.9, "b": 4.9, "c": 2.3}, "principal_conductivities_W_per_m_K": [2.0, 4.3, 4.9], "isotopically_pure_conductivity_W_per_m_K": 3.7, "conductivity_in_100_nm_grains_W_per_m_K": 3.0, "conductivity_by_axis_within_one_100_nm_grain_W_per_m_K": {"a": 3.0, "b": 4.1, "c": 1.9}, "frequency_below_which_heat_is_carried_in_100_nm_grains_cm-1": {"50%": 99, "90%": 316}, "percent_of_heat_by_the_lowest_three_branches_in_100_nm_grains": 55, "lattice_thermal_diffusivity_mm2_per_s": 1.4, "isochoric_heat_capacity_MJ_per_m3_K": 2.58, "heat_carriers": {"median_free_path_nm": 9.7, "median_speed_km_per_s": 3.0, "median_lifetime_ps": 3.1, "percent_of_heat_capacity_that_carries_half_the_heat": 1.5}, "heat_carriers_along_the_best_direction": {"median_speed_km_per_s": 2.5, "median_lifetime_ps": 2.4, "percent_of_heat_capacity_that_carries_half_the_heat": 1.5}, "heat_carriers_along_the_worst_direction": {"median_speed_km_per_s": 1.6, "median_lifetime_ps": 2.7, "percent_of_heat_capacity_that_carries_half_the_heat": 1.4}, "frequency_below_which_heat_is_carried_cm-1": {"50%": 77, "90%": 282}, "percent_of_heat_by_frequency_cm-1": {"0 to 50": 30, "50 to 100": 29, "100 to 150": 15, "150 to 200": 7, "200 to 250": 6, "250 to 300": 4, "300 to 350": 4, "350 to 400": 2, "over 400": 4}, "percent_of_heat_by_branch": {"1": 13, "2": 31, "3": 20, "4": 6, "5": 3, "6": 2, "7 to 36": 25}, "modes_that_carry_the_most_heat": [{"branch": 3, "at": "q = (1/5, 0, 0)", "equivalent_wavevectors": 2, "frequency_cm-1": 47, "speed_km_per_s": 5.7, "lifetime_ps": 26, "percent_of_heat": 4.9}, {"branch": 2, "at": "q = (0, 1/9, 0)", "equivalent_wavevectors": 2, "frequency_cm-1": 25, "speed_km_per_s": 3.7, "lifetime_ps": 62, "percent_of_heat": 3.9}, {"branch": 2, "at": "q = (1/5, 1/9, 0)", "equivalent_wavevectors": 4, "frequency_cm-1": 38, "speed_km_per_s": 3.4, "lifetime_ps": 30, "percent_of_heat": 3.2}, {"branch": 3, "at": "q = (0, 0, 1/7)", "equivalent_wavevectors": 2, "frequency_cm-1": 37, "speed_km_per_s": 5.5, "lifetime_ps": 15, "percent_of_heat": 2.5}, {"branch": 2, "at": "q = (0, 1/9, 1/7)", "equivalent_wavevectors": 4, "frequency_cm-1": 36, "speed_km_per_s": 3.6, "lifetime_ps": 18, "percent_of_heat": 2.0}, {"branch": 2, "at": "q = (1/5, 0, 0)", "equivalent_wavevectors": 2, "frequency_cm-1": 29, "speed_km_per_s": 3.5, "lifetime_ps": 24, "percent_of_heat": 1.8}, {"branch": 3, "at": "q = (1/5, 0, 1/7)", "equivalent_wavevectors": 2, "frequency_cm-1": 70, "speed_km_per_s": 5.8, "lifetime_ps": 11, "percent_of_heat": 1.7}, {"branch": 3, "at": "q = (0, 1/9, 0)", "equivalent_wavevectors": 2, "frequency_cm-1": 49, "speed_km_per_s": 6.8, "lifetime_ps": 8.0, "percent_of_heat": 1.7}], "heat_capacity_weighted_anharmonic_linewidth_percent_of_frequency": 2.7, "cubic_forces_at_classical_thermal_displacements_percent_of_harmonic": 16, "four_phonon_percent_of_heat_carrying_phonons_scattering": 17, "tunnelling_percent_of_conductivity": 11}, "structure": {"cell": {"a": 8.155, "b": 5.496, "c": 6.291, "beta": 92.81}, "sites": [["Cu", "2a", 0, 0, 0], ["Cr", "2c", 0, 0, 0.5], ["Cr", "4i", 0.3535, 0, 0.2625], ["O", "4i", 0.2377, 0, 0.0469], ["O", "4i", 0.2351, 0, 0.4656], ["O", "8j", 0.0294, 0.2446, 0.7308]], "relaxed_in": "r²SCAN+U (U = 1 eV on Cr)", "starting_structure": "a calculated one from the Alexandria database"}, "ground_state": {"method": "r²SCAN+U", "program": "dft", "energy_above_hull_meV_per_atom": 41, "magnetic_order": "ferromagnetic"}, "notes_on_the_results": {"notes": ["The direction of the lowest principal value lies 21° from c.", "The conductivity would be 22% higher without four-phonon scattering, and 1% lower in the relaxation-time approximation.", "Our own correction for the longest sound waves, which phono3py's mesh samples poorly, gives 11% of the conductivity.", "The grains' walls are taken to scatter every phonon. The conductivity in grains includes 0.39 W/(m K) of tunnelling, which was calculated again with the walls' scattering added to the modes' widths. The values by axis within one grain include tunnelling.", "Tunnelling isn't calculated again for the mean values without four-phonon scattering and with one isotope of each element, but is held at 0.39 W/(m K).", "By the fitted force constants, the lowest optical mode at Γ is 100 cm⁻¹, moving the atoms mostly along b, with 80% of its kinetic energy on Cu and 12% on Cr; and the lowest mode of the waves that double the cell, at q = (0, 0, 1/2), is 53 cm⁻¹, moving the atoms mostly along b, with 55% of its kinetic energy on Cr (34% on Cr2 and 22% on Cr1) and 45% on O (30% on O3 and 13% on O2). A mode can be low because its atoms are heavy, so these shares needn't show which atom is held most loosely.", "A separate calculation of its harmonic spectrum, by frozen waves, found no imaginary mode at its own wavevectors."]}, "run_times": {"this_property": ["Drawing of randomly displaced supercells: 2 s on 4 vCPUs (AMD EPYC).", "r²SCAN+U single point, 122 runs (spin-polarised): from 35 s (36 atoms, 36 k-points) to 4.0 min (60 atoms, 80 k-points) on 16 vCPUs (AMD EPYC), summing to 2.6 h.", "PBEsol+U single point, 9 runs (12 atoms, spin-polarised): from 6 s to 22 s (both of those: 75 k-points) on 4 vCPUs (AMD EPYC), summing to 1.8 min.", "PBEsol+U single point (12 atoms, 360 k-points, spin-polarised): 14 s on 16 vCPUs (AMD EPYC).", "PBEsol+U search for the lowest filling of the orbitals, 2 runs (12 atoms, 18 k-points, spin-polarised, light settings): 4 to 45 s each on 4 vCPUs (AMD EPYC).", "PBEsol+U relaxation (12 atoms, 144 k-points, spin-polarised, 6 steps): 13 s on 16 vCPUs (AMD EPYC).", "PBEsol+U single point with band energies, 3 runs (12 atoms, 288 k-points, spin-polarised): from 10 s (bands at 41 k-points) to 21 s (bands at 271 k-points) on 16 vCPUs (AMD EPYC), summing to 42 s.", "PBEsol+U DFPT permittivity and Born charges with their ground state (12 atoms, 288 k-points, further k-points of its own for the field's response, spin-polarised): 67 s on 16 vCPUs (AMD EPYC).", "phono3py and FourPhonon, phonon Boltzmann transport with three-phonon scattering and randomly sampled four-phonon processes, after a fit of force constants to given forces (12 atoms, 630 three-phonon q-points): 10 min on 16 vCPUs (AMD EPYC).", "Together these used 45 vCPU-hours."]}}